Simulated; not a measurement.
{"formula": "VO(TeO3)", "space_group": "P2_1/c", "property": "pair of antisites", "of": {"defect": "Te and V on each other's sites", "charge": 0}, "method": {"name": "r²SCAN+U (U = 1 eV on V) supercell, relaxed in a fixed cell", "program": "dft", "known_error": "It wasn't checked against measurement; in our tests larger cells changed it by up to 0.52 eV, and may change it by more where the two atoms aren't neighbours or leave their sites."}, "notes": ["Two nearby atoms of unlike elements, from among Te and V, were exchanged in a ferromagnetic supercell of 96 atoms that repeats every 10.2 Å, and all atoms were relaxed in the fixed cell.", "Only the neutral defect was calculated, though in a crystal with a gap a charged one may cost less.", "The values leave out spin–orbit coupling.", "The remaining notes are on the crystal's structure and ground state.", "r²SCAN+U can choose the wrong magnetic order, or give one to a crystal that really has none.", "A U can give moments to a compound with one d electron that really has none, as it does the metal SrVO₃, and VO₂, whose ions really pair."], "caution": "Some of these results are doubtful; see the notes after them.", "values": {"energy_to_exchange_two_nearby_atoms_eV": 2.94}, "structure": {"cell": {"a": 5.114, "b": 4.944, "c": 12.675, "beta": 106}, "sites": [["V", "4e", 0.1182, 0.2237, 0.067], ["Te", "4e", 0.3223, 0.195, 0.3341], ["O", "4e", 0.0723, 0.0769, 0.2019], ["O", "4e", 0.126, 0.0491, 0.4304], ["O", "4e", 0.2391, 0.548, 0.5142], ["O", "4e", 0.4456, 0.1121, 0.6597]], "relaxed_in": "r²SCAN+U (U = 1 eV on V)", "starting_structure": "a calculated one from the Materials Project"}, "ground_state": {"method": "r²SCAN+U", "program": "dft", "energy_above_hull_meV_per_atom": 0, "magnetic_order": "ferromagnetic"}, "notes_on_the_results": {"notes": ["The cheapest pair is Te–V (3.69 Å), whose exchange takes 2.94 eV.", "The mean distance to the atoms that were nearest to each site goes from 1.91 to 1.94 Å with V on Te's site (3 O, which end at 1.85 to 2.09 Å) and from 1.69 to 1.88 Å with Te on V's site (1 O). The distances that shorten by 0.4 Å or more, to under 3.6 Å, are 1 O–V from 2.82 to 2.03 Å, 1 O–V from 2.64 to 2.23 Å, 1 O–Te from 4.14 to 3.55 Å, 1 O–O from 3.35 to 2.87 Å, 1 O–O from 4.01 to 3.03 Å, 1 O–O from 3.71 to 3.12 Å and 1 more, which may include new bonds. One O atom moves by 0.9 Å.", "The exchanged atoms' moments: V +1.4 μB, against +0.8 on its own site. Each is counted in a sphere whose size follows the atom's shortest bond, so part of a change can come from that. It changes the crystal's net moment by +2.00 μB. The crystal's gap in r²SCAN+U is 1.33 eV, and the swap leaves no level deep in it, and no free electrons or holes. Its filled levels lie up to about 0.3 eV above the valence band.", "With a U, electrons can settle in several states. Those beside the swap weren't fully searched, and no start moved an electron between atoms, so a lower state may have been missed.", "A learned potential (PET-OMat) gave DFT its first guesses, and found no other low minimum by pushing the atoms around this pair, leaving aside any in which it goes back. Also relaxed: Te–V (3.26 Å), 0.09 eV higher; Te–V (3.42 Å), 0.14 eV higher; Te–V (3.63 Å) from its first guess, 0.28 eV higher; Te–V (3.63 Å) from a pushed guess, 0.34 eV higher.", "The remaining notes are on the crystal's structure and ground state.", "Another structure of this formula, a measured one (COD 1530411) in space group P2_1/c too but with its atoms arranged differently, lies 10 meV per atom above the crystal.", "The gap depends on the magnetic order: on the k-points of the final runs in r²SCAN+U, an order with opposed spins at +1.2 meV per V has a gap about 0.4 eV wider than the given order's."]}, "run_times": {"this_property": ["The learned potential PET-OMat, relaxations of a supercell with an antisite pair (96 atoms, 4 defect positions): 2.5 min on 16 vCPUs (Intel Xeon).", "r²SCAN+U relaxation in a fixed cell, 7 runs (96 atoms, 6 k-points, spin-polarised): from 3.4 min (7 steps) to 11 min (11 steps) on 16 vCPUs (Intel Xeon), summing to 37 min.", "r²SCAN+U single point, 10 runs (spin-polarised): from 22 s (24 atoms, 72 k-points) to 5.8 min (96 atoms, 18 k-points) on 16 vCPUs, summing to 24 min.", "r²SCAN+U single point (24 atoms, 24 k-points, spin-polarised): 27 s on 4 vCPUs (Intel Xeon).", "Together these used 17 vCPU-hours.", "Its runs, timed or not, include those on the perfect crystal."]}}